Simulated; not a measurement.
{"step": "dmap* → CH3N(CH3)CH2C(CH3)O* + H*", "covered_by": "O*, 12 in the cell, or 10.4 a nm²", "abbreviations": {"dmap": "1-dimethylamino-2-propoxide, C5H12NO"}, "face": "NiSi(111)", "about": "Part of a network of reactions for the thermal atomic layer deposition of NiSi on itself. The slab was cut from the crystal at rev-vdW-DF2's lattice (a = 5.156, b = 3.364, c = 5.600 Å), and is 8.2 Å thick, with its lowest 57% of atoms held and Ni and Si outermost. In rev-vdW-DF2 it had the lowest surface energy, by only 1 to 3%, of 39 endings of 9 low-index faces that aren't polar, each in its smallest cell, at chemical potentials midway between those of the film's equilibria with its two neighbouring solids. In rev-vdW-DF2's tests of this slab with Cl, CO and an adatom, a finer k-mesh than the energies' moved an energy of adsorption by up to 0.01 eV (0.8%), a wider cell (where the site was the same) by 0.009 eV (0.7%), and more held layers by 0.03 eV (2.3%), where the percentages are of those energies' mean size.", "method": "Plane-wave PAW DFT in our DFT code. rev-vdW-DF2 made the structures and vibrations, from starts that learned potentials proposed, and r²SCAN+rVV10, optB88-vdW and RPBE are single points on those structures. optB88-vdW is close kin to rev-vdW-DF2, so their agreement shows little. RPBE has no dispersion, so it binds large fragments too weakly, to the slab and to each other. A star marks what is adsorbed. Energies are electronic, with no zero-point energy unless they say so. PET-MAD ran with D3 dispersion. The slab is Ni42Si48, with its lowest 51 atoms held, in a cell of 1.16 nm² by 25 Å, with a dipole correction. Its k-mesh is 2×2 shifted for structures and 3×3 shifted for energies, which are extrapolated from a Gaussian smearing of 0.2 eV. Each energy had a search for lower electronic states. rev-vdW-DF2's also tested for a magnet, and the other methods have spin only where it found one. In a bond or a structure the slab's atoms are marked (s) and the layer's (l), and z is from the slab's highest atom under the layer alone. Atoms count as bonded within 1.22 times the sum of their covalent radii plus 0.1 Å, and hollows of different stacking aren't told apart. Wavenumbers are with the slab held still, so by the reduced mass the stretch of a bond to one of its atoms is too low, by up to about half where that atom is much the lighter. The layer is held still too, so the stretch of a heavy atom's bond to one of its light atoms can be several times too low. The layer's copies are spectators, and whatever the equation names is added to them. Every structure has that same count, which stay whole on the slab but are arranged anew, and its energy is taken against the layer alone, as its own search arranged it, which needn't be the lowest way. What is added can squeeze the spectators into the rest of a small cell, which can cost more than on a wide face at this coverage. Only a metal atom that is added, bare or in a complex, may bond to spectators, and not if one of its ligands is their like. Any other bond to one counts as another species, and so as another step. Whether such a layer would form, or last at a process's temperature, isn't tested here. Each reactant and product is at its lowest found, in a cell of its own with the whole layer.", "the_layer_alone_in_rev-vdW-DF2": {"copies_by_their_bonds": {"O to 2 Si": 9, "O to 2 Ni and 1 Si": 1, "O to 1 Ni and 2 Si": 1, "O to 1 Ni and 1 Si": 1}, "it_rebuilds_the_face": "It moves atoms of the slab by up to about 1.8 Å."}, "search": "The learned potential PET-MAD began 18 scans and 40 guesses with the bonds half made, tried tops in 96 further arrangements of the spectators, and refined the lowest. DFT tried 1 of its lowest paths, and a lower one may exist. Moves between sites, of the spectators too, are taken to be faster than the step.", "known_errors": ["Against 15 barriers of small molecules on Ru, Rh, Ir and NiAl, derived from measurements (three are those of functionals that match molecular beams, one of them RPBE), the mean absolute error was 0.41 eV (46% of the mean size) in rev-vdW-DF2, 0.50 (55%) in r²SCAN+rVV10, 0.35 (39%) in optB88-vdW and 0.16 (18%) in RPBE. On average rev-vdW-DF2 put the 7 from the gas 0.56 eV (77%) too low, the 5 splittings on the surface 0.29 eV (31%) too low and the 3 recombinations 0.28 eV (22%) too high. In rev-vdW-DF2, 29 differences between them of over 0.2 eV (0.87 on average) were 58% off, and 86% had the right sign. So rev-vdW-DF2 missed our pass mark (0.2 eV and 25%, with differences under 50% off and 85% right in sign). RPBE met it. Trends between faces are barely tested. No measured case had a halogen, a precursor or a large ligand, or was on Mo or a silicide.", "That check is of clean faces. Among spectators only two values were checked, water's binding among O on Ru and CO's barrier to burning among O on Rh (with 0.44 of a layer, against the measured 0.5), and the mean absolute error was 0.18 eV (20% of the mean size) in rev-vdW-DF2, 0.33 (37%) in r²SCAN+rVV10, 0.18 (21%) in optB88-vdW and 0.27 (30%) in RPBE. These are too few for a pass.", "A lower arrangement may exist. A fragment that is no step's reactant has seldom had such a start.", "Of 161 random states and tops on covered faces, a search twice as long from another seed found one lower by over 0.1 eV for 29 (18%), by 1.12 eV at most, and only a higher one for 25. It found one for 1 of the 2 that had none.", "In 14 random cases with no spin in the narrower cells, VASP's r²SCAN+rVV10 gave the saddles' heights over their two ends within 0.008 eV of this program's on average (1.0% of their mean size), and 0.04 eV at worst."], "outcome": "The top is a saddle that was converged on DFT's forces, with a negative curvature along its mode. DFT relaxations from its two sides gave the structures before and after it. Those could stop at 0.05 eV/Å, so either may be a shelf and no true minimum.", "top_above_the_reactants_eV": {"covered": {"rev-vdW-DF2": 1.8, "r²SCAN+rVV10": 1.89, "optB88-vdW": 1.89, "RPBE": 1.93, "range": "0.13 eV, 7% of their mean size (0.09 eV without RPBE)"}, "clean": {"rev-vdW-DF2": 1.37, "r²SCAN+rVV10": 1.34, "optB88-vdW": 1.51, "RPBE": 1.61}}, "top_above_the_products_eV": {"covered": {"r²SCAN+rVV10": 1.94, "optB88-vdW": 1.92, "RPBE": 2.03}, "clean": {"rev-vdW-DF2": 1.69, "r²SCAN+rVV10": 1.85, "optB88-vdW": 1.79, "RPBE": 1.68}}, "reaction_energy_eV": {"covered": {"r²SCAN+rVV10": -0.05, "optB88-vdW": -0.03, "RPBE": -0.1, "signs": "too near zero to tell"}, "clean": {"rev-vdW-DF2": -0.32, "r²SCAN+rVV10": -0.51, "optB88-vdW": -0.29, "RPBE": -0.06}}, "rise_of_the_top_from_the_clean_face_eV": {"r²SCAN+rVV10": -0.07, "optB88-vdW": -0.24, "RPBE": 0.35, "signs": "differ, but only by RPBE's"}, "rates": {"about": "By transition-state theory, at kT/h over the highest in free energy of the top and the two sides, with no tunnelling, diffusion or count of equivalent paths. Where two fragments meet, a constant is per site, and is to be multiplied by both coverages. The adsorbate's atoms vibrate harmonically on a rigid slab, with imaginary modes and those under 50 cm⁻¹ raised to that, which understates the entropy of what is loosely bound. They leave out the layer's own vibrations and the entropy of its arrangements.", "°C": [200, 300, 400], "forward": {"rev-vdW-DF2_zero_point_change_to_the_top_eV": -0.24, "rev-vdW-DF2_prefactor_over_the_top_at_300_°C_per_s": "9.1e+12", "log10_rate_constant_per_s": {"rev-vdW-DF2": [-3.7, -0.7, 1.4], "r²SCAN+rVV10": [-4.7, -1.6, 0.7], "optB88-vdW": [-4.7, -1.5, 0.7], "RPBE": [-5.1, -1.9, 0.4], "range": [1.4, 1.2, 1.0], "range_without_RPBE": [1.0, 0.9, 0.7]}}, "backward": {"rev-vdW-DF2_zero_point_change_to_the_top_eV": -0.13, "rev-vdW-DF2_prefactor_over_the_top_at_300_°C_per_s": "3.5e+13", "log10_rate_constant_per_s": {"rev-vdW-DF2": [-4.4, -1.2, 1.1], "r²SCAN+rVV10": [-5.8, -2.4, 0.1], "optB88-vdW": [-5.6, -2.2, 0.3], "RPBE": [-6.7, -3.1, -0.5], "range": [2.3, 1.9, 1.6], "range_without_RPBE": [1.4, 1.2, 1.0]}}}, "in_rev-vdW-DF2": {"apart": {"dmap*": "O to 1 Si; N to 1 Si", "CH3N(CH3)CH2C(CH3)O*": "C to 1 Si; O to 1 Si; N to 1 Si", "H*": "H to 1 Ni and 1 Si"}, "along_the_path": {"before": {"eV_against_the_top_on_the_structures_mesh": -1.78, "parting_C5–H6_Å": 1.1, "bonded": "O to 1 Si; N to 1 Si"}, "top": {"eV_against_the_top_on_the_structures_mesh": 0.0, "parting_C5–H6_Å": 2.18, "bonded": "H to 1 Ni and 1 Si; O to 1 Si; N to 1 Si"}, "after": {"eV_against_the_top_on_the_structures_mesh": -0.26, "parting_C5–H6_Å": 3.37, "bonded": "H to 2 Ni; O to 1 Si; N to 1 Si"}}, "at_the_top": {"bonds_to_the_slab_Å": {"H6–Ni(s)": [1.7], "H6–Si(s)": [1.9], "O7–Si(s)": [1.7], "N11–Si(s)": [2.07]}, "own_bonds_Å": {"C1–C5": 1.5, "C5–O7": 1.31, "C5–C8": 1.51, "C8–N11": 1.51, "N11–C12": 1.5, "N11–C16": 1.49}, "bader_charge_e": -0.67, "bader_charges_e": {"C1": 0.02, "C5": 0.66, "O7": -1.33, "C8": 0.26, "N11": -1.1, "C12": 0.26, "C16": 0.26}, "work_function_eV": {"the_layer_alone": 5.84, "with_it": 4.36}, "wavenumbers_cm-1": "424i 90 121 149 168 186 203 211 239 256 293 303 340 359 415 444 479 510 595 736 782 848 887 932 949 975 996 1072 1074 1103 1148 1193 1216 1244 1313 1343 1354 1383 1392 1408 1412 1426 1430 1442 1453 1466 2852 2899 2944 2951 3002 3023 3027 3043 3059 3076 3121", "to_the_nearest_spectators_Å": ["H4–O(l) 2.21", "H18–O(l) 2.23", "H17–O(l) 2.36"], "structure_Å": "C1 0.00 0.00 2.29; H2 -0.85 -0.68 2.19; H3 0.20 0.17 3.37; H4 -0.29 0.96 1.86; C5 1.23 -0.60 1.69; H6 1.78 -0.19 -0.38; O7 1.19 -1.90 1.49; C8 2.59 -0.08 2.05; H9 2.66 0.00 3.15; H10 3.34 -0.81 1.71; N11 3.01 1.28 1.52; C12 4.44 1.46 1.92; H13 4.80 2.42 1.55; H14 5.06 0.65 1.49; H15 4.51 1.42 3.02; C16 2.24 2.38 2.17; H17 2.62 3.34 1.82; H18 1.18 2.32 1.92; H19 2.37 2.32 3.26; Ni(s) 3.30 -0.78 -0.86; Si(s) 2.87 1.36 -0.54; Si(s) 0.92 -3.15 0.36; O(l) -0.19 1.57 -0.26; O(l) -0.18 3.77 0.91; O(l) 2.15 5.18 0.41"}}, "doubts": ["Some of these results are doubtful; see the notes after them."], "notes_on_the_results": {"doubts": ["dmap*, with the layer, moves an atom of the slab by about 2.2 Å, so it doesn't simply lie on the face as that was cut.", "CH3N(CH3)CH2C(CH3)O*, with the layer, moves an atom of the slab by about 2.0 Å, so it doesn't simply lie on the face as that was cut.", "H*, with the layer, moves an atom of the slab by about 1.8 Å, so it doesn't simply lie on the face as that was cut.", "The top, with the layer, moves an atom of the slab by about 2.21 Å, so it doesn't simply lie on the face as that was cut.", "The top is taken against the reactant's rearranged layer too."]}, "run_times": ["a search for a fragment's layers with the learned potential PET-MAD (111 atoms): 2,216 s on 16 vCPUs (AMD EPYC).", "anneals by molecular dynamics, and relaxations with a learned potential, and not DFT (102 atoms): 138 s on one shared H100.", "relaxations with a learned potential, and not DFT (102 atoms): 3 s on one shared H100.", "rev-vdW-DF2 relaxation of a slab in our DFT code, 5 runs (102 atoms): 75 to 210 s each on 16 vCPUs (AMD EPYC, Intel Xeon).", "rev-vdW-DF2 single point on a slab in our DFT code, with a search for lower electronic states, 6 runs (102 to 121 atoms): 29 to 1,329 s each on 16 vCPUs (AMD EPYC, Intel Xeon).", "a search for a fragment's poses with the learned potential PET-MAD (109 atoms): 929 s on 16 vCPUs (AMD EPYC).", "a search for a step's saddles with the learned potential PET-MAD, 2 runs (109 to 121 atoms): 1,743 to 2,926 s each on 16 vCPUs (AMD EPYC, Intel Xeon).", "a search for a fragment's poses among spectators with the learned potential PET-MAD (121 atoms): 791 s on 16 vCPUs (AMD EPYC).", "rev-vdW-DF2 search for a saddle and its ends in our DFT code, with the learned potential PET-MAD choosing the steps (121 atoms): 6,501 s on 16 vCPUs (Intel Xeon).", "r²SCAN+rVV10 single point on a slab in our DFT code, with a search for lower electronic states, 3 runs (102 to 121 atoms): 178 to 204 s each on 16 vCPUs (AMD EPYC).", "optB88-vdW single point on a slab in our DFT code, with a search for lower electronic states, 3 runs (102 to 121 atoms): 75 to 132 s each on 16 vCPUs (AMD EPYC, Intel Xeon).", "RPBE single point on a slab in our DFT code, with a search for lower electronic states, 3 runs (102 to 121 atoms): 56 to 217 s each on 16 vCPUs (AMD EPYC, Intel Xeon).", "rev-vdW-DF2 force constants of an adsorbate by finite differences in our DFT code, 4 runs (121 atoms): 460 to 708 s each on 16 vCPUs (AMD EPYC)."]}